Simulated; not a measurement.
{"formula": "Yb3Zn11", "space_group": "Immm", "property": "Bader charges", "method": {"name": "r²SCAN, with Bader's analysis of the density", "program": "our DFT code", "known_error": "In our tests on over 100 crystals, our DFT code's and VASP's mean charges of an element differed by 0.01 e in the median, and by about 0.3 e at most, in perchlorates, where our DFT code's match a calculation with all the electrons."}, "notes": ["Sites are numbered by element in the order of the structure's list, and are given only where an element's atoms differ by 0.05 e or more.", "A Bader charge is not an oxidation state: in a salt it's usually smaller, and in an alloy it also counts how the atoms share the space.", "Our own script averages the atoms' charges, and gives any maximum of the density on a bond between two like atoms of a non-metal or metalloid to those atoms.", "Electrons between the atoms, as in an electride, count as an atom's unless the density has a maximum there.", "The values leave out spin–orbit coupling.", "The remaining notes are on the crystal's structure and ground state.", "r²SCAN binds trivalent Yb too weakly, by about 0.6 eV for each Yb atom beyond its usual error, and divalent YbCl₂ by 0.4, in our tests against measurement. It also puts Yb's filled 4f levels too high, which narrows the gap of a compound of divalent Yb or closes it."], "caution": "The crystal's structure or ground state is in some doubt; see the notes after the results.", "structure": {"cell": {"a": 4.348, "b": 8.72, "c": 12.874}, "sites": [["Yb", "2a", 0, 0, 0], ["Yb", "4i", 0, 0, 0.2939], ["Zn", "2d", 0.5, 0, 0.5], ["Zn", "4h", 0, 0.1813, 0.5], ["Zn", "8l", 0, 0.286, 0.1364], ["Zn", "8l", 0, 0.3569, 0.3389]], "relaxed_in": "r²SCAN", "starting_structure": "a calculated one from the Materials Project"}, "values": {"mean_charges_e": {"Yb": 1.36, "Zn": -0.37}, "charges_of_unlike_sites_e": {"Zn1": -0.27, "Zn2": -0.18, "Zn3": -0.38, "Zn4": -0.48}, "mean_basin_volumes_Å3": {"Yb": 16.5, "Zn": 17.7}}, "ground_state": {"method": "r²SCAN", "program": "our DFT code", "energy_above_hull_meV_per_atom": 0, "magnetic_order": "none"}, "notes_on_the_results": {"notes": ["The remaining notes are on the crystal's structure and ground state.", "Spin–orbit coupling takes the ground state's density of states at the Fermi level from 0.56 to 1.16 per eV per atom. So large a change may come from a sharp peak, and is then unreliable."]}, "run_times": {"this_property": ["Our DFT code, r²SCAN single point with Bader charges (14 atoms, 400 k-points): 28 s on 16 vCPUs (AMD EPYC)."]}}